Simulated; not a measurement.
{"property": "core-level binding energies and their shifts (XPS)", "surface": "bare Si(100), with buckled dimers (p(2×2))", "species": "Hacac (acetylacetone (enol)), adsorbed whole. 1 of its O is bonded to 1 Si of the surface; 1 of its C is bonded to 1 Si of the surface.", "structure_from": "r²SCAN+rVV10 in our DFT code relaxed it, after a search with a learned potential. It's the lowest structure found in which the adsorbate stays whole, but the search also met a lower product of a reaction. In that functional it lies at -2.52 eV from the clean slab and the free adsorbate.", "series": ["Core levels after adsorption of the β-diketones on bare Si(100), with buckled dimers (p(2×2)), changing the end groups", "Core levels after adsorption of Hacac on the bare (100) faces of group IV, changing the crystal", "Core levels after adsorption of Hacac on Si(100), changing how the surface is ended"], "slab": "The slab was cut from the bulk crystal, with 7 atomic layers and an H-capped back. The lowest 2 layers and their H are held. Here its cell has 56 Si, 24 H, 5 C and 2 O in all, on 1.18 nm², which makes 0.85 of the added species per nm². The p(2×2) buckling stands in for the real face's closely related c(4×2).", "definition": "A binding energy is the energy that takes one electron out of that atom's core shell, with the other electrons relaxed and the nuclei held, as in the main line of an X-ray photoelectron spectrum (XPS). It counts from the clean face's vacuum level, with the substrate's own lines held where they are on the clean face, as spectra are aligned in practice. A measured spectrum counts from the sample's Fermi level, and so lies several eV lower, so it's the distances between the lines here, the substrate's included, that compare with one. A shift is this line less the other, so that a positive one is a higher binding energy. Its initial-state part is the change in the depth of the shell's Kohn–Sham level without a hole, and its final-state part is the rest, which is negative where the hole is better screened. Satellites, multiplets and vibrations are left out.", "method": "Plane-wave PAW DFT in VASP 6.6.1, in r²SCAN, HSE06 and PBEsol, all on that one structure, with a cutoff of 450 eV, real-space projectors, Gaussian smearing of 0.05 eV, a shifted 2×2 mesh, and the Coulomb kernel cut off across the vacuum. The PAW files are Si_GW, H, C and O. Each energy is the difference of two self-consistent total energies, with and without the hole (ΔSCF). The hole is spherical and has no spin, and the rest of the core is frozen. The runs have no spin. The electron leaves the slab. Our own classical correction turns the thin slab, with a hole in every cell, into a thick solid with one hole. It treats the hole as a charge in a layered dielectric (after Komsa and Pasquarello, Phys. Rev. Lett. 110, 095505, 2013), whose permittivity is the slab's own answer to a field in r²SCAN. With a hole the bands' fillings are held, with few or no empty bands, so VASP's warnings of too few bands and of their order are expected. The energy is minimised until a step gains under 3 meV, or for at most 16 steps (twice, if those still gain over 30), in PBEsol from the ground state's orbitals, and then in each other functional from the last one's. That aims at the state which grows out of the ground state, though where the hole pulls an empty level down, electrons can drift into it. HSE06 took one point of that mesh, plus r²SCAN's change from there to the whole mesh. Charges are Bader's, from critic2, and count the hole's own. They're only a rough guide to a shift, since a hole makes its atom's basin swell, and the border between two atoms of one element moves easily. So a species' gain of Bader electrons overstates what the hole draws from the slab, most of all where its atom is bonded to the surface. A bond here is a distance within about 0.4 Å of the sum of two covalent radii.", "scale": "The calculation gives only differences, so each functional is made to match one measured line of each element, which no shift depends on: O 1s at 539.9 eV in H2O gas (as given by Ozaki et al., 2016); C 1s at 290.84 eV in CH4 gas (as given by Wang and Chong, 2025); Si 2p3/2 at 107.1 eV in SiH4 gas (our estimate from the 107.3 eV that Ozaki et al., 2016 give for Si 2p, which we take for the doublet's centre).", "known_errors": "Our lab check was on bare and ended faces of Si, Ge, diamond and SiC, small organic molecules on Si and Ge, and bare III–V faces. r²SCAN missed 31 measured shifts between two lines of one element in one sample by 0.12 eV on average, or 25% of their mean size (HSE06 by 0.12 eV and PBEsol by 0.14 eV), and by 0.6 at most, and had the right sign in 24 of the 25 of 0.2 eV or more. It missed 6 distances between lines of unlike elements by 0.17 eV on average, or 0.06% (HSE06 by 0.16 eV and PBEsol by 0.24 eV), and by 0.3 at most. In a change of those from one species or surface to another it missed by 0.23 eV, or 25% of the changes' mean size. That met our own marks. On the molecules by which we chose the PAW files, r²SCAN's shifts differed on average from those of all-electron PySCF, whose whole core relaxes, by 0.03 eV for O (2%; 8 molecules; 0.05 eV in the final-state part alone), 0.05 eV for C (1%; 10 molecules; 0.03 eV in the final-state part alone) and 0.18 eV for Si (7%; 6 molecules; 0.11 eV in the final-state part alone). In tests on a few insulators and semiconductors, a line moved by 0.03 eV on average and 0.16 at most with the holes twice as far apart, at the same coverage (21 holes, in PBEsol); by 0.03 eV on average and 0.10 at most with a thicker slab (9 holes, in PBEsol); by 0.01 eV on average and 0.08 at most with a finer k-mesh (15 holes, in PBEsol); by 0.03 eV on average and 0.13 at most with a cutoff of 600 eV and exact projectors (9 holes, in r²SCAN). No shift of a surface species from a free molecule was checked against measurements, and such a one also has the error of the face's vacuum level. The lines are for this coverage, and include the field of the species in the other cells. In three PBEsol tests outside metals, a quarter of the coverage moved a line by 0.14 to 0.37 eV, or 14 to 27% of the species' change to the vacuum level. A line also depends on its structure: bonds 0.02 Å shorter moved one molecule's Hf 4f by 0.22 eV.", "substrate": {"about": "Its own lines are of a hole on one atom near the clean slab's middle, which is only 4 Å under its outermost atoms, moved by their initial-state shifts to the mean of that element's atoms there.", "binding_energy_eV": {"Si 2p3/2": {"r²SCAN": 104.24, "HSE06": 104.29, "PBEsol": 104.34}}, "standard_deviation_of_those_atoms'_levels_in_r²SCAN_eV": {"Si": 0.17}, "electronic_permittivity_in_the_slab's_middle_in_r²SCAN": 12.7, "change_of_the_vacuum_level_from_the_clean_face's_in_r²SCAN_eV": -0.45}, "lines": [{"line": "O 1s", "atom": "O1", "which_is": "O in Hacac, bonded to C, and to Si of the surface", "atoms_like_it_with_itself": 1, "bond_lengths_ang": {"C": [1.38], "surface Si": [1.69]}, "height_over_the_clean_face's_outermost_heavy_atom_ang": 1.3, "binding_energy_eV": {"r²SCAN": 536.96, "HSE06": 536.87, "PBEsol": 537.0}, "shifts": [{"from": "free Hacac's O bonded to C", "eV": {"HSE06": -0.32, "PBEsol": -0.33}, "initial-state_part_in_r²SCAN_eV": 1.56, "final-state_part_in_r²SCAN_eV": -1.81}], "in_r²SCAN": {"bader_charge_without_and_with_the_hole_e": [-1.4, -0.83], "species'_gain_of_bader_electrons_with_the_hole": 0.24, "correction_for_the_hole's_images_already_included_eV": 2.67}}, {"line": "C 1s", "atom": "C2", "which_is": "C in Hacac, bonded to O and 2 C, and to Si of the surface", "atoms_like_it_with_itself": 1, "bond_lengths_ang": {"O": [1.45], "C": [1.52], "surface Si": [1.95]}, "height_over_the_clean_face's_outermost_heavy_atom_ang": 1.6, "binding_energy_eV": {"r²SCAN": 290.64, "HSE06": 290.68, "PBEsol": 290.7}, "shifts": [{"from": "free Hacac's C bonded to O and 2 C (the one at 292.87 eV in r²SCAN, 1.31, 1.38 and 1.49 Å from its heavy neighbours)", "eV": {"r²SCAN": -2.23, "HSE06": -2.33, "PBEsol": -2.16}, "initial-state_part_in_r²SCAN_eV": -0.09, "final-state_part_in_r²SCAN_eV": -2.14}], "in_r²SCAN": {"bader_charge_without_and_with_the_hole_e": [-0.1, -0.86], "species'_gain_of_bader_electrons_with_the_hole": 0.36, "correction_for_the_hole's_images_already_included_eV": 2.69}}, {"line": "O 1s", "atom": "O3", "which_is": "O in Hacac, bonded to H and C", "atoms_like_it_with_itself": 1, "bond_lengths_ang": {"H": [0.97], "C": [1.45]}, "height_over_the_clean_face's_outermost_heavy_atom_ang": 1.8, "binding_energy_eV": {"r²SCAN": 537.04, "HSE06": 536.99, "PBEsol": 537.05}, "shifts": [{"from": "free Hacac's O bonded to H and C", "eV": {"r²SCAN": -1.65, "HSE06": -1.67, "PBEsol": -1.67}, "initial-state_part_in_r²SCAN_eV": 0.19, "final-state_part_in_r²SCAN_eV": -1.84}], "in_r²SCAN": {"bader_charge_without_and_with_the_hole_e": [-1.15, -0.72], "species'_gain_of_bader_electrons_with_the_hole": 0.28, "correction_for_the_hole's_images_already_included_eV": 2.74}}, {"line": "C 1s", "atom": "C4", "which_is": "C in Hacac, bonded to 2 C and O", "atoms_like_it_with_itself": 1, "bond_lengths_ang": {"C": [1.34, 1.49], "O": [1.38]}, "height_over_the_clean_face's_outermost_heavy_atom_ang": 2.2, "doubt": "Its energy was slow to settle, probably as electrons drifted into a level that the hole pulls down. So every functional's value may include some or all of that transfer, and a measured line may be split, or lie higher. ", "binding_energy_eV": {"r²SCAN": 291.03, "HSE06": 291.06, "PBEsol": 291.03}, "shifts": [{"from": "free Hacac's C bonded to O and 2 C (the one at 292.87 eV in r²SCAN, 1.25, 1.43 and 1.50 Å from its heavy neighbours)", "eV": {"r²SCAN": -1.84, "HSE06": -2.02, "PBEsol": -1.81}, "initial-state_part_in_r²SCAN_eV": 0.21, "final-state_part_in_r²SCAN_eV": -2.05}], "in_r²SCAN": {"bader_charge_without_and_with_the_hole_e": [0.27, -0.64], "species'_gain_of_bader_electrons_with_the_hole": 0.28, "correction_for_the_hole's_images_already_included_eV": 2.83}}, {"line": "C 1s", "atom": "C5", "which_is": "C in Hacac, bonded to 3 H and C", "atoms_like_it_with_itself": 2, "bond_lengths_ang": {"H": [1.09, 1.09, 1.09], "C": [1.52]}, "height_over_the_clean_face's_outermost_heavy_atom_ang": 2.0, "binding_energy_eV": {"r²SCAN": 289.71, "HSE06": 289.7, "PBEsol": 289.67}, "shifts": [{"from": "free Hacac's C bonded to 3 H and C (the one at 291.21 eV in r²SCAN, 1.49 Å from its heavy neighbour)", "eV": {"HSE06": -1.54, "PBEsol": -1.53}, "initial-state_part_in_r²SCAN_eV": 0.18, "final-state_part_in_r²SCAN_eV": -1.68}], "in_r²SCAN": {"bader_charge_without_and_with_the_hole_e": [0.01, -1.11], "species'_gain_of_bader_electrons_with_the_hole": 0.21, "correction_for_the_hole's_images_already_included_eV": 2.85}}, {"line": "C 1s", "atom": "C6", "which_is": "C in Hacac, bonded to H and 2 C", "atoms_like_it_with_itself": 1, "bond_lengths_ang": {"H": [1.08], "C": [1.34]}, "height_over_the_clean_face's_outermost_heavy_atom_ang": 2.3, "binding_energy_eV": {"r²SCAN": 289.0, "HSE06": 289.01, "PBEsol": 289.07}, "shifts": [{"from": "free Hacac's C bonded to H and 2 C", "eV": {"r²SCAN": -1.14, "HSE06": -1.15, "PBEsol": -1.17}, "initial-state_part_in_r²SCAN_eV": 0.73, "final-state_part_in_r²SCAN_eV": -1.87}], "in_r²SCAN": {"bader_charge_without_and_with_the_hole_e": [0.13, -1.22], "species'_gain_of_bader_electrons_with_the_hole": 0.26, "correction_for_the_hole's_images_already_included_eV": 2.85}}, {"line": "Si 2p3/2", "atom": "Si7", "which_is": "surface Si bonded to 3 Si, and to C of the species", "atoms_like_it_with_itself": 1, "bond_lengths_ang": {"Si": [2.34, 2.35, 2.37], "species C": [1.95]}, "height_over_the_clean_face's_outermost_heavy_atom_ang": -0.3, "binding_energy_eV": {"r²SCAN": 104.25, "HSE06": 104.33, "PBEsol": 104.35}, "shifts": [{"from": "the substrate's own line", "eV": {"r²SCAN": 0.01, "HSE06": 0.04, "PBEsol": 0.01}, "initial-state_part_in_r²SCAN_eV": -0.15, "final-state_part_in_r²SCAN_eV": 0.16}], "in_r²SCAN": {"bader_charge_without_and_with_the_hole_e": [0.7, -0.83], "correction_for_the_hole's_images_already_included_eV": 2.44}}, {"line": "Si 2p3/2", "atom": "Si8", "which_is": "surface Si bonded to 3 Si, and to O of the species", "atoms_like_it_with_itself": 1, "bond_lengths_ang": {"Si": [2.35, 2.36, 2.37], "species O": [1.69]}, "height_over_the_clean_face's_outermost_heavy_atom_ang": -0.4, "binding_energy_eV": {"r²SCAN": 104.94, "HSE06": 104.98, "PBEsol": 104.97}, "shifts": [{"from": "the substrate's own line", "eV": {"r²SCAN": 0.7, "HSE06": 0.69, "PBEsol": 0.63}, "initial-state_part_in_r²SCAN_eV": 0.38, "final-state_part_in_r²SCAN_eV": 0.32}], "in_r²SCAN": {"bader_charge_without_and_with_the_hole_e": [0.78, -0.34], "correction_for_the_hole's_images_already_included_eV": 2.42}}], "agreement_of_the_functionals": {"shifts_whose_sign_they_agree_on": 7, "shifts_whose_sign_they_disagree_on": 0, "other_shifts_within_0.1_eV_of_zero_in_one_or_more": 1, "their_mean_span": "0.08 eV, or 7% of the shifts' mean size"}, "clean_face's_top_atoms'_binding_energies_in_r²SCAN_eV": ["Si bonded to 3 Si, 0.0 Å deep: 103.74", "Si bonded to 4 Si, 1.5 Å deep: 104.27", "Si bonded to 3 Si, 0.7 Å deep: 104.46"], "structure": {"about": "In Å, with z along the outward normal. The atoms with lines are numbered, and the rest of the species and the slab's nearest atoms follow.", "cell_ang": [[10.872, 0.0, 0.0], [0.0, 10.872, 0.0], [0.0, 0.0, 23.0]], "atoms": ["O1 0.00 0.00 0.00", "C2 2.21 -1.95 0.28", "O3 2.94 -0.72 0.52", "C4 -0.08 -1.05 0.89", "C5 3.12 -3.08 0.70", "C6 0.90 -1.96 1.01", "Si7 1.86 -1.95 -1.64", "Si8 0.17 -0.28 -1.66", "C -1.30 -0.99 1.73", "H -2.19 -1.02 1.10", "H -1.33 -0.04 2.28", "H -1.34 -1.82 2.44", "H 0.76 -2.74 1.75", "H 3.32 -3.02 1.77", "H 2.67 -4.05 0.48", "H 4.08 -3.02 0.17", "H 2.31 0.00 0.59", "Si 3.67 -1.11 -2.86", "Si 0.98 -3.80 -2.79", "Si 1.14 1.54 -2.78", "Si -1.67 -1.28 -2.75", "Si -2.64 -2.94 -1.33", "Si 2.78 2.49 -1.31", "Si 4.38 0.93 -2.00", "Si 2.34 0.22 -4.32", "Si -0.35 -2.49 -4.28"]}, "run_times": ["the ground state of a slab in VASP, in PBEsol and then r²SCAN, with its answer to a field (87 atoms): 399 s on 16 vCPUs (Intel Xeon).", "the ground state of a slab in VASP, in PBEsol and then r²SCAN and then HSE06 (87 atoms): 438 s on 16 vCPUs (Intel Xeon).", "a core hole of a slab in VASP, in PBEsol and then r²SCAN, 8 runs (87 atoms): 186 to 292 s each on 16 vCPUs (AMD EPYC, Intel Xeon).", "a core hole of a slab in VASP, in PBEsol and then r²SCAN and then HSE06, 8 runs (87 atoms): 275 to 535 s each on 16 vCPUs (AMD EPYC, Intel Xeon)."]}